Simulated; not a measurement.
{"formula": "C12H16N2O4", "space_group": "P-1", "property": "spin–orbit splittings at the band edges", "method": {"name": "r²SCAN with spin–orbit coupling", "program": "dft", "known_error": "In our tests on 11 semiconductors with no atom heavier than tellurium, r²SCAN's split-off energies were typically 5% under the measured ones (in Carrier and Wei, arXiv:cond-mat/0403409), while its gaps are usually too narrow, and its spin splittings have had only one test against measurement (Sakano et al., arXiv:1205.3005)."}, "notes": ["The bands, and so the gap, were made self-consistent with spin–orbit coupling, with no atom moved.", "The crystal has an inversion, which with time reversal keeps every level twofold, so no band's spins are split.", "Coordinates of k are in the reciprocal axes of the conventional cell."], "caution": "The crystal's structure or ground state is in some doubt; see the notes after the results.", "values": {"r²SCAN_gap_without_the_coupling_eV": 1.9, "r²SCAN_gap_with_the_coupling_eV": 1.9, "valence_top_at": "zone-boundary point k = (0.5, 0, 0.5)", "conduction_bottom_at": "zone-boundary point k = (0.5, 0.5, 0.5)", "valence_spin_splitting_meV": 0, "valence_spin_splitting_coefficient_α_eV_Å": 0, "conduction_spin_splitting_meV": 0, "conduction_spin_splitting_coefficient_α_eV_Å": 0}, "structure": {"cell": {"a": 4.344, "b": 11.939, "c": 12.77, "alpha": 62.64, "beta": 79.52, "gamma": 83.4}, "sites": [["C", "2i", 0.0382, 0.2869, 0.1244], ["C", "2i", 0.0595, 0.5619, 0.6031], ["C", "2i", 0.1421, 0.5414, 0.2991], ["C", "2i", 0.1485, 0.8258, 0.8503], ["C", "2i", 0.189, 1.0002, 0.3399], ["C", "2i", 0.1998, 0.9853, 0.2349], ["C", "2i", 0.1833, 0.6075, 0.8686], ["C", "2i", 0.2838, 0.2602, 0.4779], ["C", "2i", 0.3497, 0.9196, 0.4302], ["C", "2i", 0.3888, 0.88, 0.2307], ["C", "2i", 0.4436, 0.1996, 0.677], ["C", "2i", 0.46, 0.1814, 0.5768], ["H", "2i", 0.0028, 0.6051, 0.23], ["H", "2i", 0.0533, 0.0506, 0.0763], ["H", "2i", 0.0558, 0.0793, 0.3467], ["H", "2i", 0.0546, 0.5291, 0.8784], ["H", "2i", 0.1806, 0.3182, 0.0366], ["H", "2i", 0.1506, 0.6188, 0.6364], ["H", "2i", 0.1987, 0.2587, 0.1896], ["H", "2i", 0.2336, 0.5965, 0.3344], ["H", "2i", 0.2525, 0.524, 0.5597], ["H", "2i", 0.2999, 0.8551, 0.7642], ["H", "2i", 0.3376, 0.5025, 0.2576], ["H", "2i", 0.3006, 0.7993, 0.9179], ["H", "2i", 0.2997, 0.2754, 0.6863], ["H", "2i", 0.3365, 0.6426, 0.7829], ["H", "2i", 0.333, 0.5706, 0.9384], ["H", "2i", 0.3353, 0.933, 0.5091], ["O", "2i", 0.1174, 0.3556, 0.4921], ["O", "2i", 0.2468, 0.913, 0.0536], ["O", "2i", 0.2873, 0.2409, 0.3919], ["O", "2i", 0.3991, 0.2326, 0.8725], ["N", "2i", 0.0417, 0.0665, 0.1481], ["N", "2i", 0.4152, 0.8516, 0.1323]], "relaxed_in": "r²SCAN+rVV10", "starting_structure": "a measured one from the Crystallography Open Database"}, "ground_state": {"method": "r²SCAN+rVV10", "program": "dft", "energy_above_hull_meV_per_atom": 249, "magnetic_order": "none"}, "notes_on_the_results": {"notes": ["Without the coupling, neither edge is a threefold level that lies clear of the other bands, so no split-off energy is given.", "The remaining notes are on the crystal's structure and ground state.", "Its volume ends 5% smaller than in the measured structure from which it began. The calculation leaves out thermal and zero-point expansion.", "In our tests on crystals of molecules, so narrow a gap in r²SCAN+rVV10 was typically 25 to 40% narrower than HSE06's, which may itself be too narrow."]}, "run_times": {"this_property": ["r²SCAN single point, 2 runs (68 atoms): 12 s (20 k-points) and 16 s (81 k-points) on 16 vCPUs.", "r²SCAN single point with band energies, 2 runs (68 atoms, 20 k-points): 13 s (bands at 45 k-points) and 55 s (bands at 107 k-points) on 16 vCPUs.", "r²SCAN+SOC single point with band energies (68 atoms, 20 k-points, with a search for the band edges over many further k-points): 69 s on 16 vCPUs (Intel Xeon).", "Together these used 44 vCPU-minutes."]}}